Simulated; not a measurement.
{"formula": "ThPd2Ge2", "space_group": "I4/mmm", "property": "electron–phonon coupling and superconductivity", "method": {"name": "Harmonic phonons and their coupling to the electrons by linear response in r²SCAN, without spin–orbit coupling, and then the isotropic Eliashberg equations, with an assumed μ* of 0.13, the conventional value (arXiv:cond-mat/9604124), which we take at the phonons' root mean square energy", "program": "dft", "known_error": "In our tests on 39 superconductors it gave 0.3 to 5.5 times the measured transition temperature, and typically 1.3 times, on 20 its λ was typically 1.5 times the value inferred from experiment, and a few metals that hardly superconduct, or don't, got transitions of up to 12 K."}, "notes": ["The mesh of phonons stands for a supercell 12 Å wide. The electrons' smearing of 0.4 eV, with which the phonons were calculated, can hide a weak charge-density wave. For the sums over the Fermi surface, the phonons and their coupling were interpolated onto a much denser mesh.", "Spin fluctuations are left out, and if they are strong here they would lower the transition, or remove it. Spin–orbit coupling is left out, which may matter with Th.", "Our own script gets the gap at 0 K, which is Δ and not 2Δ, from the isotropic transition by Mitrović's fit, the coherence length from that gap, and the penetration depth from λ and the plasma energy, as means over directions for a crystal without defects."], "caution": "Some of these results are doubtful; see the notes after them.", "values": {"electron_phonon_coupling_lambda": 0.49, "lambda_by_the_element_that_moves": {"Th": 0.12, "Pd": 0.24, "Ge": 0.14}, "three_lowest_branches_share_of_lambda_percent": 41, "most_strongly_coupled_share_of_the_zone_that_gives_half_of_lambda_percent": 42, "superconducting_temperature_K": 0.71, "superconducting_temperature_at_other_mu_star_K": {"0.10": 1.2, "0.16": 0.36}, "superconducting_temperature_anisotropic_K": 0.87, "superconducting_temperature_by_mcmillans_formula_K": 0.81, "superconducting_temperature_by_allen_and_dynes_formula_K": 0.82, "superconducting_gap_meV": 0.11, "london_penetration_depth_nm": 48, "coherence_length_nm": 860, "sommerfeld_coefficient_with_phonon_enhancement_mJ_per_K2_per_mol_of_formula_units": 7.3, "states_of_both_spins_at_fermi_level_per_eV_per_atom": 0.42, "plasma_energy_eV": 5.0, "root_mean_square_fermi_speed_1e6_m_per_s": 0.66, "coupling_weighted_logarithmic_mean_phonon_energy_meV": 10, "coupling_weighted_root_mean_square_phonon_energy_meV": 13, "lambda_times_mean_square_phonon_energy_meV2": 84, "phonon_energy_below_which_half_of_lambda_lies_meV": 9.0, "highest_phonon_energy_meV": 32}, "structure": {"cell": {"a": 4.317, "c": 10.161}, "sites": [["Th", "2a", 0, 0, 0], ["Pd", "4d", 0, 0.5, 0.25], ["Ge", "4e", 0, 0, 0.3789]], "relaxed_in": "r²SCAN", "starting_structure": "a calculated one from the Materials Project"}, "ground_state": {"method": "r²SCAN", "program": "dft", "energy_above_hull_meV_per_atom": 0, "magnetic_order": "none"}, "notes_on_the_results": {"notes": ["The anisotropic transition temperature is from equations that let the gap vary over the Fermi surface, and follow the density of states away from the Fermi level. At a quarter of that temperature, the middle 90% of the states at the Fermi level have gaps of 0.073 to 0.163 meV, a spread of 75% of their mean. With a transition under 1 K, that spread is unsure, and isn't among the values.", "With an eighth of the points on the mesh for the Fermi surface, λ comes out within 1%, and the transition within 0.1 K. The full mesh's density of states is within 3% of the converged one. The phonons' own mesh wasn't refined. At q = (0.5, 0, 0.5) in the reciprocal axes of the cell that is given, where a distortion would double the primitive cell, the phonons are merely interpolated, so an instability there could be missed.", "The remaining notes are on the crystal's structure and ground state.", "Learned potentials relaxed some other structures of this formula and put them higher, and DFT didn't calculate them, so one may still be lower."]}, "run_times": {"this_property": ["r²SCAN single point, 2 runs (5 atoms): 8 s (128 k-points) and 15 s (972 k-points) on 4 vCPUs (Intel Xeon).", "r²SCAN relaxation (5 atoms, 400 k-points, 3 steps): 13 s on 4 vCPUs (Intel Xeon).", "r²SCAN DFPT electron–phonon coupling with its ground state, Boltzmann resistivity and Eliashberg equations (5 atoms, 432 k-points, 16-point q-mesh, 8,192-point fine k- and q-mesh): 34 min on 60 vCPUs (Intel Xeon).", "Together these used 34 vCPU-hours."]}}